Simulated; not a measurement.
{"formula": "Ba2ThMoO6", "space_group": "I4/m", "property": "relaxed structure and formation energy", "method": {"name": "r²SCAN+U (U = 2.7 eV on Mo)", "program": "our DFT code", "known_error": "On oxides and halides with a U in our tests, it missed measured formation enthalpies by 0.03 eV per atom and volumes by 1% on average. Its competing phases and elements may have used any of our builds. Put on one zero, their energies agreed within 0.13 meV per atom in nine of ten, but about one magnetic run in fifty ended in another state."}, "notes": ["The values with spin–orbit coupling rest on a further run, with no atom moved and the spins started along c. All the others leave it out. In our tests on ThN and ThTe, the coupling raised the formation energy by 0.01 eV per atom in our DFT code, but by 0.06 and 0.03 in VASP.", "The hull is built from a list of measured and predicted phases of these elements, in the same method. Most of those were relaxed by a learned potential and then loosely by DFT, which in a few left the potential's cell as it was.", "The energies of the metals with a U, and of O₂, F₂ and Cl₂, each have a shift that is fitted to measured formation enthalpies.", "A label such as O1 counts that element's sites, in the structure's order.", "The formation energy is relative to bcc Ba, fcc Th, Mo's fitted energy and O₂'s fitted energy.", "Our list of phases has no other structure of this formula, so none was compared.", "In r²SCAN+U, our DFT code puts Mo₂O₃, of which our lists have no measured sample, 0.2 eV per Mo below a mixture of Mo and MoO₂, with the metal at its fitted energy. VASP, whose U acts on other orbitals, puts it 0.1 eV above. So the energy of a reaction in which trivalent Mo changes its valence is unsure by a few tenths of an eV per Mo, which can bear on the energy above the hull. The U also works against Mo–Mo bonds, and removes the pairs of MoO₂'s measured structure.", "Thorium has no stable isotope, so this crystal is radioactive.", "Its gap is called direct or indirect in the zone of the magnetic cell, which is twice as large as the crystal's primitive cell and folds its bands.", "The gap in r²SCAN+U may be too narrow, but a U on Mo or W can also open a gap in a crystal that is really a metal.", "r²SCAN+U can choose the wrong magnetic order, or give one to a crystal that really has none."], "caution": "Some of these results are doubtful; see the notes after them.", "structure": {"cell": {"a": 6.025, "c": 8.782}, "sites": [["Ba", "4d", 0, 0.5, 0.25], ["Th", "2a", 0, 0, 0], ["Mo", "2b", 0, 0, 0.5], ["O", "4e", 0, 0, 0.2587], ["O", "8h", 0.2223, 0.3111, 0]], "relaxed_in": "r²SCAN+U (U = 2.7 eV on Mo)", "before_relaxation": {"source": "a calculated one from the Alexandria database", "space_group": "P-1", "cell": {"a": 6.096, "b": 6.103, "c": 6.165, "alpha": 60.6, "beta": 60.44, "gamma": 89.96}, "sites": [["Ba", "2i", 0.2484, 0.746, 0.5008], ["Th", "1a", 0, 0, 0], ["Mo", "1e", 0.5, 0.5, 0], ["O", "2i", 0.2222, 0.3076, 0.9999], ["O", "2i", 0.2442, 0.2718, 0.4857], ["O", "2i", 0.319, 0.7889, 0.9765]]}}, "values": {"formation_energy_eV_per_atom": -3.151, "energy_above_hull_meV_per_atom": 51, "band_gap_eV": 1.35, "gap_is_direct": true, "least_direct_gap_eV": 1.35, "density_g_per_cm3": 7.28, "volume_Å3_per_atom": 15.94, "magnetic_order": "antiferromagnetic", "kind_of_order_is_decided_in_this_method": true, "net_moment_μB_per_formula_unit": 0.0, "formation_energy_with_spin_orbit_eV_per_atom": -3.152, "band_gap_with_spin_orbit_eV": 1.31, "dimensions_of_bonding": 3, "is_polar": false, "nearest_neighbours_Å": {"Mo–O": 2.02, "Th–O": 2.27, "Ba–O": 2.81}, "neighbours": {"Ba": "12 O (4 at 2.81, 4 at 3.01 and 4 at 3.34 Å) [distorted BaO₁₂ cuboctahedron]", "Th": "6 O (2 at 2.27 and 4 at 2.30 Å) [ThO₆ octahedron]", "Mo": "6 O (4 at 2.02 and 2 at 2.12 Å) [MoO₆ octahedron]", "O1": "1 Mo at 2.12 Å, 1 Th at 2.27 Å and 4 Ba at 3.01 Å", "O2": "1 Mo at 2.02 Å, 1 Th at 2.30 Å and 4 Ba (2 at 2.81 and 2 at 3.34 Å)"}, "shortest_distances_of_other_pairs_Å": {"Ba–Th": 3.73, "Ba–Mo": 3.73}, "lowest_mixture_of_other_formulas": [{"formula": "Ba2MoO4", "space_group": "Immm", "share_of_atoms": 0.7, "formation_energy_eV_per_atom": -2.735, "structure_is_from": "Alexandria"}, {"formula": "ThO2", "space_group": "Fm-3m", "share_of_atoms": 0.3, "formation_energy_eV_per_atom": -4.293, "structure_is_from": "the Materials Project"}], "energy_above_that_mixture_meV_per_atom": 51}, "notes_on_the_results": {"notes": ["DFT reaches this structure both by itself and after a learned potential has taken the relaxation's first steps. No distortion of lower symmetry was looked for, except any that an order of spins or orbitals brings, so the crystal may be unstable against one.", "The crystal's relaxation began in space group P-1 with 10 atoms in the primitive cell, and ended within 0.03 Å of the higher symmetry of space group I4/m.", "Through its 12 O, Ba shares faces with 6 Ba, 4 Th and 4 Mo, and corners with 12 Ba. Through its 6 O, Th shares faces with 8 Ba, and corners with 6 Mo. Through its 6 O, Mo shares faces with 8 Ba, and corners with 6 Th.", "Occupations of the d shells' natural orbitals, out of 1 for each spin, with U = 2.7 eV on Mo: Mo, majority 0.97 × 2, 0.38, 0.34, 0.27 and minority 0.34, 0.32, 0.21, 0.16 × 2.", "The electrons with a U may settle in several states, and this is the lowest that a search found in this cell."]}, "run_times": {"relaxation_and_ground_state": ["The learned potential PET-MAD, first guess at the structure, which DFT may not use (10 atoms): 10 s on 4 vCPUs (AMD EPYC).", "Our DFT code, r²SCAN+U single point, 8 runs: from 6 s (10 atoms, 4×4×4 k-mesh, light settings) to 36 s (10 atoms, 4×4×4 k-mesh, spin-polarised) on 4 vCPUs, summing to 1.8 min.", "Our DFT code, r²SCAN+U single point, 3 runs (20 atoms, 32 k-points, spin-polarised, light settings): 18 to 26 s each on 16 vCPUs (Intel Xeon), summing to 62 s.", "Our DFT code, r²SCAN+U search for the lowest filling of the orbitals, 3 runs (spin-polarised, light settings): from 29 s (20 atoms, 8 k-points) to 69 s (10 atoms, 3×3×3 k-mesh) on 4 vCPUs (AMD EPYC), summing to 2.6 min.", "Our DFT code, r²SCAN+U relaxation, 7 runs (spin-polarised): from 13 s (10 atoms, 5×5×5 k-mesh, 2 steps) to 57 s (10 atoms, 5×5×5 k-mesh, 11 steps) on 16 vCPUs, summing to 3.9 min.", "Our DFT code, r²SCAN+U single point with band energies, 4 runs (20 atoms, spin-polarised): from 15 s (24 k-points, bands at 11 k-points) to 55 s (108 k-points, bands at 125 k-points) on 16 vCPUs, summing to 2.3 min.", "Our DFT code, r²SCAN+U+SOC single point with band energies (20 atoms, 24 k-points, bands at 11 k-points): 28 s on 16 vCPUs (Intel Xeon).", "Together these used 2.4 vCPU-hours."]}}